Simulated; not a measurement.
{"formula": "Li5ReN4", "space_group": "Pmmn", "property": "band gap under pressure", "method": {"name": "r²SCAN, from cells of slightly less and more volume with the shape and atoms relaxed, at 0 K", "program": "dft", "known_error": "In our tests of r²SCAN on nine mostly stiff crystals without moments, the gap's dE/d ln V was on average 1.0 eV from the measured one and its dE/dP 7 meV per GPa, though a soft crystal's error per GPa can be many times that."}, "notes": ["The slopes leave out spin–orbit coupling, which can change them.", "The remaining notes are on the crystal's structure and ground state.", "The gap in r²SCAN is typically 20 to 30% too narrow, by our tests."], "values": {"gap_slope_with_pressure_meV_per_GPa": 19.6, "gap_slope_with_log_volume_eV": -1.49, "least_direct_gap_slope_with_log_volume_eV": -1.49, "hydrostatic_bulk_modulus_GPa": 76.2}, "structure": {"origin_choice": 2, "cell": {"a": 6.602, "b": 6.683, "c": 4.866}, "sites": [["Li", "2a", 0.25, 0.25, 0.1983], ["Li", "8g", 0.0127, 0.5514, 0.2553], ["Re", "2b", 0.25, 0.75, 0.7775], ["N", "4e", 0.25, 0.5219, 0.9815], ["N", "4f", 0.5204, 0.25, 0.427]], "relaxed_in": "r²SCAN", "starting_structure": "a calculated one from the Materials Project"}, "ground_state": {"method": "r²SCAN", "program": "dft", "energy_above_hull_meV_per_atom": 0, "band_gap_eV": 3.32, "band_gap_with_spin_orbit_eV": 3.32, "magnetic_order": "none"}, "notes_on_the_results": {"notes": ["With 2% less and more volume (steps of 0.02 in ln V), and the shape and atoms relaxed, the pressure changes by +1.59 and −1.46 GPa, which is a bulk modulus of 76.2 GPa. Each 1% of volume changes a by 0.33%, b by 0.32% and c by 0.35%.", "The r²SCAN gap changes by +30 meV when squeezed and by −29 meV when stretched, so dE/d ln V is −1.49 eV and dE/dP is 19.6 meV per GPa.", "The gap stays direct, so the least direct gap has nearly the same slope."]}, "run_times": {"this_property": ["r²SCAN relaxation in a fixed cell, 6 runs (20 atoms, 200 k-points): from 7 s (1 step) to 19 s (6 steps) on 16 vCPUs (AMD EPYC), summing to 76 s.", "r²SCAN single point with band energies, 3 runs (20 atoms, 48 k-points, bands at 54 k-points): 6 to 9 s each on 16 vCPUs (AMD EPYC), summing to 22 s.", "Together these used 26 vCPU-minutes."]}}